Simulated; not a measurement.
{"material": "amorphous Sb₃₉Ge₁₇Te₄₄", "nominal_atomic_percent": {"Ge": 17.0, "Sb": 39.0, "Te": 44.0}, "how_its_cells_were_made": "A learned potential (a NEP) cooled 6 melts of about 100 atoms (starting temperature 1200 K) at 0.7 to 2.1 K/ps, under 0.3 GPa, and another, PET-MAD, annealed them. VASP, in r²SCAN+rVV10 without spin, then relaxed each glass's atoms and volume at 0 K. The melts were cooled under a load, which was chosen to bring six trial glasses near their measured densities. So fast a quench leaves more disorder than a real glass has, and the composition may really crystallise or unmix.", "cell": "Number 1 of 4. One cell's values scatter about the glass's.", "atoms_in_the_cell": {"Ge": 17, "Sb": 38, "Te": 43}, "structure": {"method": "A learned potential's quench, last relaxed in r²SCAN+rVV10 by our DFT code.", "cubic_cell_side_angstrom": 14.828, "positions_angstrom": {"Ge": [[3.75, 8.38, 3.53], [12.45, 3.23, 10.57], [3.44, 3.23, 7.12], [14.52, 7.38, 10.31], [0.48, 1.64, 13.7], [9.93, 11.72, 13.39], [10.12, 13.44, 8.82], [7.21, 2.34, 1.66], [0.6, 5.44, 8.85], [14.73, 14.25, 10.18], [10.27, 0.06, 1.41], [1.71, 3.15, 12.13], [4.56, 14.16, 6.38], [2.04, 9.63, 0.31], [11.61, 12.27, 7.08], [0.04, 8.93, 3.65], [3.93, 11.41, 12.2]], "Sb": [[7.6, 10.56, 14.0], [2.34, 8.76, 9.0], [7.02, 0.32, 13.07], [5.08, 1.34, 4.54], [6.09, 1.99, 9.27], [9.93, 2.98, 3.4], [13.23, 4.88, 14.21], [4.82, 7.74, 7.86], [8.87, 8.08, 13.17], [11.89, 5.15, 7.94], [6.22, 5.01, 10.75], [11.11, 7.11, 1.96], [8.48, 10.82, 9.05], [2.96, 3.38, 4.52], [12.61, 5.79, 5.19], [13.87, 12.28, 14.46], [11.44, 10.89, 0.62], [9.07, 4.65, 10.79], [1.71, 14.1, 14.31], [3.19, 8.81, 11.79], [5.08, 4.79, 13.48], [11.59, 14.02, 4.92], [9.35, 2.38, 6.23], [2.74, 11.57, 8.66], [1.96, 8.78, 5.54], [7.06, 6.4, 1.92], [0.92, 1.41, 3.96], [12.2, 1.69, 6.52], [2.8, 7.19, 1.24], [7.23, 10.27, 4.86], [9.73, 8.54, 10.38], [13.83, 10.77, 6.77], [9.1, 14.34, 6.31], [0.41, 0.36, 6.62], [7.29, 13.18, 4.31], [2.81, 11.6, 5.73], [0.24, 12.74, 5.1], [3.5, 1.39, 0.64]], "Te": [[1.08, 3.07, 0.95], [5.69, 6.86, 4.4], [12.48, 9.63, 4.29], [12.77, 7.84, 8.34], [10.55, 4.86, 0.34], [7.77, 2.99, 13.82], [0.25, 2.92, 9.81], [0.73, 10.97, 2.12], [2.21, 5.65, 12.7], [12.82, 3.3, 3.78], [0.02, 11.63, 9.49], [6.19, 7.77, 10.39], [2.87, 0.67, 8.05], [12.76, 2.17, 13.21], [9.43, 12.57, 2.6], [6.5, 11.84, 11.64], [9.13, 5.67, 8.12], [6.22, 14.66, 0.93], [0.49, 5.34, 6.22], [0.65, 9.44, 12.92], [12.92, 14.29, 1.44], [5.01, 10.65, 3.11], [12.13, 0.45, 9.2], [3.23, 5.1, 8.98], [5.92, 10.47, 7.45], [12.98, 13.78, 12.18], [4.19, 2.2, 12.35], [9.99, 10.16, 6.7], [9.5, 5.67, 4.18], [12.57, 5.89, 11.61], [3.88, 11.53, 14.8], [6.06, 3.39, 6.77], [0.13, 6.68, 2.38], [6.4, 14.17, 8.38], [11.13, 10.98, 11.06], [5.03, 3.94, 1.72], [2.61, 13.67, 11.66], [3.03, 14.49, 3.06], [9.78, 14.39, 13.52], [11.66, 8.49, 13.97], [8.85, 8.83, 1.89], [5.53, 7.72, 14.71], [8.77, 1.9, 10.07]]}}, "density": {"method": "The volume that VASP's r²SCAN+rVV10 gave after the learned potential's quench.", "known_error": "It was about 4% under the measured density in 32 chalcogenide glasses and films.", "g_per_cm3": 5.78}, "thermal_conductivity": {"method": "Calculated by the harmonic theory of Allen and Feldman, in r²SCAN+rVV10 without spin, by our plane-wave PAW DFT code. That relaxed the cell's atoms again at its volume, to 0.003 eV/Å, and found its force constants by perturbation theory, at 300 eV and Γ. They were interpolated to 4×4×4 wavevectors. The long-ranged forces of the Born charges are left out in this cell, where the filled and empty levels at that k-point, which may be a defect's, lie within 0.5 eV, and the levels there are smeared by 0.05 eV. A mode's diffusivity sums its couplings to the others by the heat flux, and we gave that sum's delta function a Gaussian's standard deviation of 0.29 meV, which is four spacings of the lower half of the modes. The modes have Bose–Einstein statistics, and the structure is frozen at every temperature. Anharmonicity, the long free paths of sound waves, any electrons' heat and a film's interfaces are left out.", "known_error": "It usually reads low, and it failed its check on changes. For about 35 chalcogenide glasses and films at room temperature, it gave a median of about 0.75 of the measured value, and 0.6 to 1.15 for eight in ten. Most bulk selenides read about 0.7, as did Ge₂Sb₂Te₅, the best-measured film, while one laboratory's films and two Te-rich glasses mostly read high. It followed the changes among bulk Ge–Ga–Se glasses, but among like tellurides it did worse than assuming none. Other temperatures are unchecked, and many such glasses soften or crystallise below 600 K.", "at_300_k_w_per_m_k": 0.142, "along_x_y_and_z_at_300_k_w_per_m_k": [0.15, 0.134, 0.143], "by_temperature_w_per_m_k": {"100 K": 0.134, "150 K": 0.139, "200 K": 0.141, "250 K": 0.142, "300 K": 0.142, "400 K": 0.143, "500 K": 0.143, "600 K": 0.143}}, "notes_on_the_results": {"remarks": ["3 of the 6 melts showed Bragg peaks at first, and ended amorphous only when cooled again, faster.", "2 of the 6 melts ended with crystallites or stacked layers, and are left out."]}, "run_times": ["r²SCAN+rVV10 relaxation, perturbation theory and Allen–Feldman sums in our DFT code (98 atoms): 1,029 s on 16 vCPUs (AMD EPYC)."]}